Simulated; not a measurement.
{"formula": "CaPdZnAl", "space_group": "R3m", "property": "Bader charges", "method": {"name": "r²SCAN, with Bader's analysis of the density", "program": "our DFT code", "known_error": "In our tests on over 100 crystals, our DFT code's and VASP's mean charges of an element differed by 0.01 e in the median, and by about 0.3 e at most, in perchlorates, where our DFT code's match a calculation with all the electrons."}, "notes": ["A Bader charge is not an oxidation state: in a salt it's usually smaller, and in an alloy it also counts how the atoms share the space.", "Our own script averages the atoms' charges, and gives any maximum of the density on a bond between two like atoms of a non-metal or metalloid to those atoms.", "Electrons between the atoms, as in an electride, count as an atom's unless the density has a maximum there."], "structure": {"cell": {"a": 4.36, "c": 15.293}, "sites": [["Ca", "3a", 0, 0, 0], ["Pd", "3a", 0, 0, 0.1913], ["Zn", "3a", 0, 0, 0.8044], ["Al", "3a", 0, 0, 0.5184]], "relaxed_in": "r²SCAN", "starting_structure": "a calculated one from the Alexandria database"}, "values": {"mean_charges_e": {"Ca": 1.42, "Pd": -2.15, "Zn": -0.55, "Al": 1.28}, "mean_basin_volumes_Å3": {"Ca": 15.5, "Pd": 32.0, "Zn": 23.0, "Al": 13.4}}, "ground_state": {"method": "r²SCAN", "program": "our DFT code", "energy_above_hull_meV_per_atom": 57, "magnetic_order": "none"}, "run_times": {"this_property": ["Our DFT code, r²SCAN single point with Bader charges (4 atoms, 2,560 k-points): 29 s on 4 vCPUs (AMD EPYC)."]}}